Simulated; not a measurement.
{"formula": "Y3Sb5O12", "space_group": "I-43m", "property": "electronic permittivity and Born charges", "method": {"name": "HSE06 perturbation theory, with the ions held, on the structure from r²SCAN", "program": "dft", "known_error": "In our tests of HSE06 on 19 crystals without moments, the electronic permittivity was typically 2% from the measured one, and at worst 35% too low."}, "notes": ["The indices and the reflectance, at normal incidence, hold well below the gap and above the vibrations, and the polarisability is by Clausius and Mossotti's relation.", "Tensors have x along a and y in the plane of a and b, and a Born tensor is that of the atom at its site's listed position, with a row for each direction of the field. An element's sites are numbered in the structure's order.", "The structure's stability wasn't tested in HSE06.", "The values leave out spin–orbit coupling.", "The remaining notes are on the crystal's structure and ground state.", "The gap in r²SCAN is typically 20 to 30% too narrow, by our tests."], "values": {"electronic_permittivity": 4.42, "refractive_index": 2.1, "principal_refractive_indices": [2.102, 2.102, 2.102], "birefringence": 0.0, "reflectance_below_the_gap": 0.126, "electronic_polarisability_Å3_per_formula_unit": 39.9, "electronic_permittivity_tensor": [[4.42, 0, 0], [0, 4.42, 0], [0, 0, 4.42]], "born_charges_e": [{"site": "Y", "mean": 3.9, "tensor": [[4.54, 0, 0], [0, 3.58, -0.04], [0, 0.04, 3.58]]}, {"site": "Sb1", "mean": 3.76, "tensor": [[3.76, -0.61, -0.61], [-0.61, 3.76, -0.61], [-0.61, -0.61, 3.76]]}, {"site": "Sb2", "mean": 3.54, "tensor": [[2.37, 0, 0], [0, 4.12, -0.63], [0, -0.63, 4.12]]}, {"site": "O1", "mean": -2.48, "tensor": [[-2.53, -0.13, -0.46], [-0.13, -2.53, -0.46], [-0.33, -0.33, -2.37]]}, {"site": "O2", "mean": -2.49, "tensor": [[-2.83, -1.27, 0.08], [-1.27, -2.83, 0.08], [-0.5, -0.5, -1.82]]}]}, "structure": {"cell": {"a": 10.788}, "sites": [["Y", "12d", 0.25, 0.5, 0], ["Sb", "8c", 0.2424, 0.2424, 0.2424], ["Sb", "12e", 0.2825, 0, 0], ["O", "24g", 0.0999, 0.0999, 0.3968], ["O", "24g", 0.1394, 0.1394, 0.6606]], "relaxed_in": "r²SCAN", "starting_structure": "a calculated one from the Materials Project"}, "ground_state": {"method": "r²SCAN", "program": "dft", "energy_above_hull_meV_per_atom": 0, "magnetic_order": "none"}, "run_times": {"this_property": ["HSE06 single point (40 atoms, 2×2×2 k-mesh): 33 s on 16 vCPUs (AMD EPYC).", "HSE06 DFPT permittivity and Born charges with their ground state (40 atoms, 2×2×2 k-mesh, further k-points of its own for the field's response): 66 s on 32 vCPUs (Intel Xeon).", "Together these used 44 vCPU-minutes."]}}